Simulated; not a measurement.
{"formula": "Sc2MgHf", "space_group": "R-3m", "property": "magnetic moments under pressure", "method": {"name": "r²SCAN, from cells of slightly less and more volume with the shape and atoms relaxed, at 0 K", "program": "dft", "known_error": "In our tests of r²SCAN on three strongly magnetic metals, the net moment's fall with pressure was within 12% of the measured one in two of them, but three times too small in YFe₂, and in 29 crystals whose d ln m/d ln V was 1 or more, another meta-GGA found no magnetic order in half, and typically differed by a factor of two in the rest."}, "notes": ["The values leave out spin–orbit coupling."], "caution": "The crystal's structure or ground state is in some doubt; see the notes after the results.", "values": {"log_moment_slope_with_log_volume": 0.16, "hydrostatic_bulk_modulus_GPa": 61.1}, "structure": {"cell": {"a": 3.226, "c": 31.546}, "sites": [["Sc", "6c", 0, 0, 0.2473], ["Mg", "3a", 0, 0, 0], ["Hf", "3b", 0, 0, 0.5]], "relaxed_in": "r²SCAN", "starting_structure": "a calculated one from the Alexandria database"}, "ground_state": {"method": "r²SCAN", "program": "dft", "energy_above_hull_meV_per_atom": 49, "magnetic_order": "antiferromagnetic", "kind_of_order_is_decided_in_this_method": false}, "notes_on_the_results": {"notes": ["With 2% less and more volume (steps of 0.02 in ln V), and the shape and atoms relaxed, in the same magnetic order, the pressure changes by +1.26 and −1.18 GPa, which is a bulk modulus of 61.1 GPa. Each 1% of volume changes a by 0.33% and c by 0.33%.", "The integral of the spin density's size, which is 0.26 μB per atom, changes by −0.52% when squeezed and by +0.11% when stretched, so d ln m/d ln V is 0.16.", "The remaining notes are on the crystal's structure and ground state.", "Another structure of this formula, one from OQMD in space group P4/mmm, lies 44 meV per atom below the crystal.", "The magnetic order is undecided, since the lowest states are too close to rank with confidence. DFT often gives a metal weak moments that the real one lacks, so this one's may not be real."]}, "run_times": {"this_property": ["r²SCAN relaxation in a fixed cell, 5 runs (8 atoms, 512 k-points, spin-polarised): from 38 s to 57 s (both of those: 3 steps) on 16 vCPUs (Intel Xeon), summing to 3.6 min."]}}